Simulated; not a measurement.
{"film": "amorphous In–Ga–Zn oxide (In:Ga:Zn = 2:1:1)", "defect": "one added H", "method": "Plane-wave PAW DFT in VASP 6.6.1, with the potentials In_d, Ga_d_GW, Zn, O and H, at 450 eV, in a periodic amorphous cell of about 72 metal atoms, made self-consistent at the one k-point (¼, ¼, ¼). Each run begins with a rough one in PBEsol, which in a charged cell gives a BRMIX warning, as it starts from neutral atoms. Every run is a single point at a structure that r²SCAN relaxed in our DFT code, in a cell that a learned potential had quenched. A defect's structure is a minimum from a search about one site. It needn't be the lowest there, nor its charge the stable one. The cell has one defect for about 100 O, and a uniform background cancels any charge. Its O are matched to the perfect film's by the least movement, which also names any vacant site, and a distance from the defect is from the nearest of that site and its H. r²SCAN and LAK are meta-GGAs, and HSE06 is a screened hybrid. A shift is a core electron's binding energy, as XPS sees it, less its element's mean in the perfect cell. An initial-state shift has no hole, and is that of the depth of r²SCAN's 1s level, for the metals too. A shift with the hole comes from the cost in total energy of taking an electron from one atom's O 1s, In 3d, Ga 2p or Zn 2p shell and out of the cell, while the valence electrons relax, without spin, and the atoms and the other core electrons are held. That cost less the 1s level's depth is set against its mean over eight O, or two atoms of that metal, drawn at random from the perfect cell, and the difference is added to the initial-state shift. A defect's cell is aligned with the perfect one on the levels of the half of the atoms that lie furthest from the defect. The atoms described are any hydroxyl's O, the nearest metal to any H on metal and, where electrons are trapped, the nearby metal or pair of metals whose spheres gain most s electrons in r²SCAN. Beside an H, those must also match the metals that hold the electrons in our DFT code. If that leaves no O or no metal, the most changed one is added, which is that within 4 Å whose 1s level the defect moves most, up or down. In, Ga and Zn count as bonded to O within 2.65, 2.35 and 2.5 Å, and to H within 2.45, 2.2 and 2.25, and H to O within 1.3.", "film's_making": "The film is modelled by 8 cubic, periodic and stoichiometric cells of 171 atoms, with no surface and no hydrogen of their own. A learned potential cooled each from a melt, at 10 K/ps from 1,900 to 700 K, at no pressure. r²SCAN relaxed the cells to zero pressure, though a cube keeps a shear stress of about 1 GPa, and aged them: it put a vacancy (neutral, and +2) or a proton at each O, or a hydride beside each metal atom, relaxed, undid that and relaxed again, and kept any form that was over 0.04 eV lower with no O–O or metal–metal bond. A wider search can still find lower ones. A sputtered or ALD film isn't made so, and its structure may differ.", "known_errors": "An initial-state shift can have the wrong sign beside a defect: in our first 450 or so defects, r²SCAN's hole added 0.4 to 1.0 eV at a hydroxyl, and took 0.3 to 1.0 eV from a metal with trapped electrons, 0.2 ± 0.1 from a hydride's metal and 0.1 ± 0.2 from an O beside a vacancy. Beside a charged defect that was alone, with no free carriers, the shifts would be roughly 0.2 eV higher for each positive charge and lower for each negative one, which can be 100% of them, and that isn't added. The few drawn atoms leave the zero of the shifts with a hole unsure by about 0.04 eV, or 8% of a shift of 0.5 eV. In five defects' cells, a cutoff of 600 eV or four k-points moved r²SCAN's shifts by at most 0.01 eV, or 2% of their mean size. Between gases, such shifts were within about 5% of those of PySCF with all electrons, though each metal had only two or three gases. No larger cell was tried, and no second code has repeated a film.", "lab_check": "Against hydroxyls' measured O 1s shifts in eight crystalline hydroxides and oxyhydroxides, r²SCAN's were 14% (0.16 eV) off on average, mostly too small, which passes our bar of 25%. LAK's and HSE06's were 12% off. In amorphous InGaZnO₄, ZnGa₂O₄ and ZnAl₂O₄, seven separations of O 1s from a metal's line, less the same in that metal's own oxide, were 92% (0.23 eV) off in r²SCAN, which misses that bar, though the sources themselves scatter by 0.1 to 0.3 eV. The shifts of metal–metal bonds in GaSe and InSe had the right sign and were 33% too small, but are too few for a test. No shift at a vacancy or a hydride was checked.", "series": "XPS shifts: added H atoms in amorphous In–Ga–Zn oxide (In:Ga:Zn = 2:1:1)", "cell": {"name": "cell 5, site 92", "atoms_with_no_defect": "In36 Ga18 Zn18 O99", "side_Å": 13.19, "film's_density_g/cm³": 6.1}, "charge": "−1", "hydrogen_is": "H on metal", "atoms_within_4_Å_of_the_defect_or_described_below,_by_their_numbers_in_this_cell,_xyz_in_Å": "H 171: 0.00 0.00 0.00; In 9: 0.14 -0.96 1.46; In 30: -0.18 1.85 -0.28; O 119: -1.99 0.93 -1.09; O 92: -0.24 -1.49 -2.13; O 110: 1.57 -2.07 0.33; O 89: 0.94 1.43 -2.05; Ga 41: -1.95 -0.66 -1.90; O 165: -0.54 2.12 1.82; O 167: 1.61 0.33 2.45; O 100: -1.07 -2.64 0.91; O 98: -2.01 -0.47 2.26; O 115: 1.76 2.63 0.29; In 12: 0.12 -3.31 -0.72; Ga 45: 3.19 -1.34 0.11; In 31: 1.22 -0.14 -3.29; Ga 46: 2.33 2.02 1.88; Zn 54: -2.35 1.74 2.22; O 168: 3.61 0.37 -0.60; O 72: -3.17 -1.69 -1.05; In 32: -3.05 -1.97 1.02; O 105: -1.13 3.52 -1.14; O 88: 0.14 -1.83 3.42; In 23: 2.80 2.27 -1.52", "about_this_form": ["This form came from a search for H on metal, which usually isn't the lowest at this charge: in r²SCAN a hydroxyl beside a metal–metal bond is often lower."], "atoms": [{"line": "O 1s of atom 165", "is": "the most changed O within 4 Å", "neighbours_(and_how_many_O_each_metal_has)": "Zn at 1.89 Å (5 O), Zn at 2.06 Å (5 O), In at 2.14 Å (5 O), In at 2.47 Å (5 O)", "from_the_defect_Å": 2.85, "in_the_perfect_film": "Zn at 1.94 Å (5 O), In at 2.05 Å (5 O), In at 2.09 Å (6 O)", "moved_from_there_Å": 0.96, "initial-state_shift_in_r²SCAN_eV": -0.69, "of_which_the_change_from_the_perfect_film_eV": -0.47, "shift_with_the_hole_eV": {"r²SCAN": -0.86, "LAK": -0.93, "HSE06": -0.93}}, {"line": "In 3d of atom 9", "is": "the nearest metal to an H on metal", "neighbours": "O at 2.12, 2.14, 2.15, 2.19 and 2.35 Å; H at 1.75 Å; nearest metal Ga at 2.97 Å", "from_the_defect_Å": 1.75, "in_the_perfect_film": "O at 2.09, 2.09, 2.13, 2.15, 2.26 and 2.45 Å; nearest metal Ga at 2.96 Å", "moved_from_there_Å": 0.23, "initial-state_shift_in_r²SCAN_eV": -0.13, "of_which_the_change_from_the_perfect_film_eV": -0.23, "shift_with_the_hole_eV": {"r²SCAN": -0.24, "LAK": -0.26, "HSE06": -0.26}}], "other_atoms_within_4_Å": {"columns": "the atom (and its neighbours), its distance from the defect in Å, its initial-state shift in r²SCAN, and the change in that from the perfect film, in eV", "rows": ["In 30 (5 O and 1 H, was 5 O) 1.88 -0.73 -0.09", "O 119 (InGaZn) 2.46 -0.46 -0.19", "O 92 (In3Ga) 2.61 0.42 -0.01", "O 110 (In2Ga) 2.61 -0.39 -0.40", "O 89 (In3) 2.67 -0.67 -0.16", "Ga 41 (4 O) 2.80 -0.19 0.03", "O 167 (In2GaZn) 2.95 0.49 0.09", "O 100 (In4) 2.99 -0.20 -0.14", "O 98 (In2GaZn) 3.07 0.08 0.36", "O 115 (In2Ga) 3.17 -0.48 -0.12", "In 12 (6 O) 3.39 -0.35 -0.10", "Ga 45 (4 O) 3.46 0.20 0.00", "In 31 (5 O) 3.51 -0.11 0.10", "Ga 46 (4 O) 3.61 0.04 -0.10", "Zn 54 (5 O) 3.67 -0.17 0.12", "O 168 (In3Ga) 3.67 0.22 0.02", "O 72 (In2Ga) 3.74 -0.23 -0.08", "In 32 (6 O, was 5 O) 3.77 0.00 0.14", "O 105 (InGaZn2) 3.87 -0.26 -0.15", "O 88 (InGa2) 3.88 0.17 -0.06", "In 23 (6 O) 3.91 -0.41 0.01"]}, "initial-state_shifts_in_r²SCAN_of_the_cell's_99_O": {"mean_change_from_the_perfect_film_of_the_13_within_4_Å_eV": -0.1, "greatest_eV": {"here": 0.78, "at_the_same_sites_in_the_perfect_film": 0.77}, "number_over_+0.8_eV": {"here": 0, "at_the_same_sites_in_the_perfect_film": 0}}, "rough_addition_to_the_shifts_beside_the_defect_if_it_were_alone,_with_no_background_or_free_carriers,_as_a_point_charge_in_the_film's_calculated_static_permittivity_eV": -0.18, "mean_seconds_for_one_hole_on_16_vCPUs,_with_the_last_two_starting_from_r²SCAN's_orbitals": {"the start in PBEsol": 239, "r²SCAN": 400, "LAK": 484, "HSE06": 2434}, "run_times": ["r²SCAN ground state, with core levels and field gradients, in VASP, 2 runs (171 to 172 atoms): 644 to 950 s each on 16 vCPUs (AMD EPYC, Intel Xeon).", "single points with a core hole in r²SCAN, then LAK, then HSE06, in VASP, 2 runs (172 atoms): 3,465 to 3,654 s each on 16 vCPUs (Intel Xeon).", "LAK ground state, with core levels and field gradients, in VASP (172 atoms): 910 s on 16 vCPUs (Intel Xeon).", "HSE06 ground state, with core levels and field gradients, in VASP (172 atoms): 3,454 s on 16 vCPUs (Intel Xeon)."]}